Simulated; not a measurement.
{"formula": "KRhZnH6", "space_group": "P312", "property": "electric field gradients and quadrupole couplings", "method": {"name": "r²SCAN", "program": "dft", "known_error": "In our tests on 74 crystals, 83 quadrupole couplings of various elements lay typically 10% from the measured ones, and within 25% four times in five, though small ones can be far off."}, "notes": ["The gradients are for atoms at rest. Vzz is the tensor's principal value of largest size. A coupling is the size of eQVzz/h, for the isotope's tabulated quadrupole moment Q (Stone, IAEA, INDC(NDS)-0833, 2021).", "Our tests had no ²H.", "The remaining notes are on the crystal's structure and ground state.", "The gap in r²SCAN is typically 20 to 30% too narrow, by our tests."], "values": {"sites": {"K": {"Vzz_1e21_V_per_m2": -2.21, "asymmetry": 0.0, "isotope": "39K", "quadrupole_coupling_size_MHz": 3.22, "highest_NQR_line_MHz": 1.61}, "Rh": {"Vzz_1e21_V_per_m2": 2.75, "asymmetry": 0.0}, "Zn": {"Vzz_1e21_V_per_m2": 9.61, "asymmetry": 0.0, "Vzz_axis": "along c", "isotope": "67Zn", "quadrupole_coupling_size_MHz": 28.4, "highest_NQR_line_MHz": 8.51}, "H": {"Vzz_1e21_V_per_m2": 1.06, "asymmetry": 0.44, "isotope": "2H", "quadrupole_coupling_size_MHz": 0.073, "highest_NQR_line_MHz": 0.063}}}, "structure": {"cell": {"a": 4.61, "c": 5.749}, "sites": [["K", "1a", 0, 0, 0], ["Rh", "1d", "1/3", "2/3", 0.5], ["Zn", "1f", "2/3", "1/3", 0.5], ["H", "6l", 0.0397, 0.3839, 0.3293]], "relaxed_in": "r²SCAN", "starting_structure": "a calculated one from the Alexandria database"}, "ground_state": {"method": "r²SCAN", "program": "dft", "energy_above_hull_meV_per_atom": 12, "magnetic_order": "none"}, "run_times": {"this_property": ["r²SCAN single point with electric field gradients (9 atoms, 448 k-points): 11 s on 4 vCPUs (Intel Xeon)."]}}